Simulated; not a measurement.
{"formula": "HgSc2Se4", "space_group": "Fd-3m", "property": "orbital make-up of the electronic states", "method": {"name": "r²SCAN+rVV10, with Löwdin's projections of the states", "program": "our DFT code", "known_error": "In our tests on 61 crystals, our DFT code and VASP agreed within 0.05 eV on a centre and 1 point on a share nine times in ten, but another choice of orbitals often changes a share by 10 to 60% of itself, and typically moves a centre by 0.1 eV, or by 0.3 for an early metal's d and 0.7 for a metal's p."}, "notes": ["Our DFT code projects the states on free atoms' orbitals, made orthogonal by Löwdin's method, and our own script averages over energy, so counts and shares are approximate.", "A shell's centre is the mean energy of the middle 80% of its filled states, over all its element's atoms, and its marks are the means around their 10% and 90% points. Its count includes its share of the bonds, so a formally empty shell has one too.", "Energies are from the valence-band top, and states are counted down to −17 eV. A shell may have gaps between its marks, so its centre is a mean and needn't be a level. Weight in a distant band can pull a mark far out, and the centre too.", "The shares of the highest filled and the lowest empty state are means over any states that are degenerate with them. Those within 0.3 eV can differ, since a flatter band nearby can outweigh that state.", "The rest of the states lies in shells that aren't named, such as most elements' outer s, or in no orbital, as between the atoms. At the lowest empty state it is so large that the named shells are a poor description. Most metals' empty p shells aren't projected on, so their neighbours' counts and shares take in part of that weight.", "The d shell of Sc is wide enough to take in part of the neighbours' states, so its weight in the filled states can be too high.", "These states are calculated without spin–orbit coupling, which would split Hg 5d and Se 4p, and could mix or swap the make-up of the band edges."], "caution": "Some of these results are doubtful; see the notes after them.", "structure": {"origin_choice": 2, "cell": {"a": 11.249}, "sites": [["Hg", "8a", 0.125, 0.125, 0.125], ["Sc", "16d", 0.5, 0.5, 0.5], ["Se", "32e", 0.2603, 0.2603, 0.2603]], "relaxed_in": "r²SCAN+rVV10", "starting_structure": "a calculated one from the Open Quantum Materials Database"}, "values": {"filled_shells": {"Hg 5d": {"electrons_per_atom": 9.9, "centre_eV": -6.67, "lower_mark_eV": -6.9, "upper_mark_eV": -5.5}, "Sc 3d": {"electrons_per_atom": 1.6, "centre_eV": null, "lower_mark_eV": null, "upper_mark_eV": -1.2}, "Se 4p": {"electrons_per_atom": 4.8, "centre_eV": -2.27, "lower_mark_eV": -4.5, "upper_mark_eV": -0.9}}, "shares_within_0.3_eV_of_the_valence_band_top_percent": {"Se 4p": 90, "Sc 3d": 4, "Hg 5d": 3, "the rest": 2}, "shares_within_0.3_eV_of_the_conduction_band_bottom_percent": {"Sc 3d": 45, "Se 4p": 17, "Hg 5d": 1, "the rest": 38}, "shares_of_the_highest_filled_state_percent": {"Se 4p": 95, "Hg 5d": 4, "the rest": 2}, "shares_of_the_lowest_empty_state_percent": {"Sc 3d": 49, "Se 4p": 3, "the rest": 47}}, "ground_state": {"method": "r²SCAN+rVV10", "program": "our DFT code", "energy_above_hull_meV_per_atom": 11, "magnetic_order": "none"}, "notes_on_the_results": {"notes": ["Part of Sc 3d lies far down, among the s bands, which pull its lower mark down to −8.8 eV, and can pull its centre too, which comes out at −2.50 eV, so neither is given as a value.", "At the conduction-band bottom the band is so light that few k-points lie near it, so the shares within 0.3 eV of it may be off by 10 points.", "The remaining notes are on the crystal's structure and ground state.", "In r²SCAN+rVV10, a gap as narrow as this crystal's is often half the real one, or less."]}, "run_times": {"this_property": ["Our DFT code, r²SCAN+rVV10 single point with density of states (14 atoms, 6×6×6 k-mesh, 9×9×9 k-mesh for the density of states): 27 s on 16 vCPUs (Intel Xeon)."]}}